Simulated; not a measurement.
{"formula": "Cu5FeS4", "space_group": "Pm", "property": "relaxed structure and formation energy", "method": {"name": "r²SCAN", "program": "dft", "known_error": "On magnetic metals in our tests, it missed measured formation enthalpies by 0.08 eV per atom and volumes by 2% on average. Its competing phases and elements may have used any of our builds. Put on one zero, their energies agreed within 0.13 meV per atom in nine of ten, but about one magnetic run in fifty ended in another state."}, "notes": ["DFT took every step of the relaxation. No distortion of lower symmetry was looked for, except any that an order of spins or orbitals brings, so the crystal may be unstable against one.", "The hull is built from a list of measured and predicted phases of these elements, in the same method. Most of those were relaxed by a learned potential and then loosely by DFT, which in a few left the potential's cell as it was.", "In our tests the cohesive energies of 22 transition metals missed by 0.4 eV per atom on average, and a compound carries its elements' errors in proportion.", "A label such as Cu1 counts that element's sites, in the structure's order.", "r²SCAN can give a metal moments that are too large, or that the real one lacks, and can choose the wrong order."], "caution": "Some of these results are doubtful; see the notes after them.", "values": {"formation_energy_eV_per_atom": -0.288, "energy_above_hull_meV_per_atom": 61, "cohesive_energy_eV_per_atom": 3.88, "band_gap_eV": 0.0, "states_at_fermi_level_per_eV_per_atom": 0.09, "unenhanced_sommerfeld_coefficient_mJ_per_K2_per_mol_of_atoms": 0.21, "density_g_per_cm3": 5.26, "volume_Å3_per_atom": 15.85, "magnetic_order": "antiferromagnetic", "kind_of_order_is_decided_in_this_method": true, "net_moment_μB_per_formula_unit": 0.0, "dimensions_of_bonding": 3, "is_polar": true, "nearest_neighbours_Å": {"Cu–S": 2.26, "Fe–S": 2.27}, "neighbours": {"Cu1, Cu3 and Cu5": "4 S at 2.26 to 2.50 Å and 3 Cu at 2.70 to 2.81 Å [CuS₄ tetrahedron, angles 107 to 115°]", "Cu2": "4 S (1 at 2.31, 2 at 2.35 and 1 at 2.37 Å), 4 Cu (1 at 2.71, 2 at 2.72 and 1 at 2.76 Å) and 2 Fe at 2.83 Å [CuS₄ tetrahedron, angles 106 to 113°]", "Cu4": "4 S (1 at 2.33, 2 at 2.35 and 1 at 2.37 Å), 5 Cu (2 at 2.70, 1 at 2.71 and 2 at 2.81 Å) and 1 Fe at 2.78 Å [CuS₄ tetrahedron, angles 106 to 113°]", "Fe": "4 S (1 at 2.27, 2 at 2.33 and 1 at 2.37 Å) and 3 Cu (1 at 2.78 and 2 at 2.83 Å) [FeS₄ tetrahedron]", "S1": "3 Cu (1 at 2.27, 1 at 2.34 and 1 at 2.37 Å) and 2 Fe at 2.33 Å", "S2": "7 Cu at 2.31 to 2.50 Å", "S3": "6 Cu at 2.35 to 2.41 Å and 1 Fe at 2.37 Å", "S4": "4 Cu (1 at 2.26, 2 at 2.32 and 1 at 2.33 Å) and 1 Fe at 2.27 Å"}, "shortest_distances_of_other_pairs_Å": {"Fe–Fe": 3.84}, "lowest_mixture_of_other_formulas": [{"formula": "Cu3S2", "space_group": "P-42_1m", "share_of_atoms": 0.5, "formation_energy_eV_per_atom": -0.267, "structure_is_by_analogy": true}, {"formula": "CuFeS2", "space_group": "I-42d", "share_of_atoms": 0.4, "formation_energy_eV_per_atom": -0.539, "structure_is_from": "the Materials Project"}, {"formula": "Cu", "share_of_atoms": 0.1}], "energy_above_that_mixture_meV_per_atom": 61}, "measured": ["Measured on Cu5FeS4 (Pbca): band gap 1.0 eV.", "Measured on Cu5FeS4 (bornite, Pbca): density 5.1 g/cm³.", "Measured on Cu5FeS4 (bornite, Pbca): density 5.1 g/cm³ (average for mineral).", "Measured on Cu5FeS4 (Pbca): formation enthalpy -90.9 kcal/mol, or -0.394 eV/atom (298 K).", "Measured on Cu5FeS4 (bornite, Pbca): formation enthalpy -371.6 kJ/mol (298.15 K).", "Measured on Cu5FeS4 (Pbca): formation enthalpy -90.9 kcal/mol (298 K)."], "structure": {"cell": {"a": 6.595, "b": 3.838, "c": 6.62, "beta": 108.9}, "sites": [["Cu", "1a", 0, 0, 0], ["Cu", "1a", 0.241, 0, 0.7375], ["Cu", "1a", 0.4958, 0, 0.4785], ["Cu", "1b", 0.764, 0.5, 0.7438], ["Cu", "1b", 1.0002, 0.5, 0.4763], ["Fe", "1b", 0.5112, 0.5, 1.0083], ["S", "1a", 0.3753, 0, 0.116], ["S", "1a", 0.8714, 0, 0.6016], ["S", "1b", 0.3846, 0.5, 0.6301], ["S", "1b", 0.8745, 0.5, 0.1162]], "relaxed_in": "r²SCAN", "before_relaxation": {"source": "a calculated one from the Alexandria database", "space_group": "Pm", "cell": {"a": 6.646, "b": 3.837, "c": 6.707, "beta": 109.51}, "sites": [["Cu", "1a", 0, 0, 0], ["Cu", "1a", 0.2381, 0, 0.7332], ["Cu", "1a", 0.4884, 0, 0.467], ["Cu", "1b", 0.7594, 0.5, 0.7383], ["Cu", "1b", 0.9913, 0.5, 0.4663], ["Fe", "1b", 0.5046, 0.5, 0.9897], ["S", "1a", 0.3728, 0, 0.1068], ["S", "1a", 0.8654, 0, 0.5942], ["S", "1b", 0.3763, 0.5, 0.6143], ["S", "1b", 0.8696, 0.5, 0.1078]]}}, "notes_on_the_results": {"notes": ["The states at the Fermi level are averaged over about 0.1 eV. Its bands overlap so little that this average may be what gives it most of them, so they and the Sommerfeld coefficient are only rough.", "Through its 4 S, each Cu shares edges with 3 to 5 Cu and 0 to 2 Fe, and corners with 8 to 14 Cu (Cu–S–Cu 104 to 179°) and 0 to 4 Fe. Through its 4 S, Fe shares edges with 3 Cu, and corners with 10 Cu and 2 Fe (Fe–S–Fe 111°).", "The formation energy is relative to fcc Cu, ferromagnetic bcc Fe and orthorhombic S₈.", "Another structure of this formula, one from the Materials Project in space group Pm too, is level with the crystal, and has nearly the same volume.", "Any gap is under 0.05 eV, as the valence and conduction bands touch or nearly do.", "Its bands, in r²SCAN, touch or overlap only slightly, and that functional can close a real gap."]}, "run_times": {"relaxation_and_ground_state": ["The learned potential PET-OMat, first guess at the structure, which DFT may not use (10 atoms): 9 s on 4 vCPUs (AMD EPYC).", "r²SCAN single point, 4 runs (10 atoms): from 19 s (224 k-points, light settings) to 26 s (54 k-points, spin-polarised) on 4 vCPUs, summing to 85 s.", "r²SCAN single point, 33 runs (spin-polarised): from 8 s (10 atoms, 240 k-points, light settings) to 1.9 min (20 atoms, 320 k-points) on 16 vCPUs, summing to 19 min.", "r²SCAN relaxation, 8 runs (spin-polarised): from 17 s (10 atoms, 96 k-points, 4 steps) to 3.1 min (20 atoms, 320 k-points, 4 steps) on 16 vCPUs (AMD EPYC), summing to 10 min.", "r²SCAN single point with band energies, 2 runs (20 atoms, 300 k-points, spin-polarised): 77 s (bands at 15 k-points) and 2.8 min (bands at 224 k-points) on 16 vCPUs (AMD EPYC).", "Together these used 8.8 vCPU-hours."]}}